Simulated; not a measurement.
{"formula": "CaGa2(SeO3)4", "space_group": "P-1", "property": "refractive index and optical absorption", "method": {"name": "r²SCAN by independent particles, moved to HSE06's gap, without excitons, local fields, phonons or spin–orbit coupling", "program": "dft", "known_error": "In our tests on 54 crystals with direct gaps over 1.2 eV, it missed the refractive index measured below the gap by 3% on average, while Abbe numbers were about a quarter too high, and absorption near the edge was often only half the measured."}, "notes": ["Local fields, which are strong in a molecule or a molecular ion, would lower the index most along its bonds, and can halve the birefringence.", "Coordinates of k are in the reciprocal axes of the conventional cell.", "The remaining notes are on the crystal's structure and ground state.", "The gap in r²SCAN is typically 20 to 30% too narrow, by our tests."], "values": {"refractive_index_at_long_wavelengths": 1.89, "electronic_permittivity": 3.55, "refractive_index_at_589_nm": 1.92, "refractive_index_at_589_nm_by_polarisation": {"at 23° from b": 1.84, "at 18° from c": 1.94, "at 7° from a": 1.97}, "birefringence_at_long_wavelengths": 0.126, "birefringence_at_589_nm": 0.134, "abbe_number": 39, "onset_of_direct_absorption_at_1_per_μm_eV": 5.72, "onset_above_band_gap_eV": 0.03, "onset_of_direct_absorption_at_10_per_μm_eV": 5.88, "direct_absorption_at_589_nm_per_μm": 0, "efficiency_of_an_ideal_solar_cell_0.5_μm_thick_by_direct_absorption_percent": 0.0}, "structure": {"cell": {"a": 5.108, "b": 6.839, "c": 14.503, "alpha": 85.51, "beta": 88.85, "gamma": 83.54}, "sites": [["Ca", "2i", 0.0748, 0.001, 0.2497], ["Ga", "1a", 0, 0, 0], ["Ga", "1b", 0, 0, 0.5], ["Ga", "2i", 0.4615, 0.4969, 0.2506], ["Se", "2i", 0.0379, 0.4459, 0.8798], ["Se", "2i", 0.0408, 0.5534, 0.6195], ["Se", "2i", 0.4593, 0.1897, 0.5898], ["Se", "2i", 0.4815, 0.1905, 0.0883], ["O", "2i", 0.0055, 0.2823, 0.972], ["O", "2i", 0.0783, 0.7132, 0.5264], ["O", "2i", 0.1041, 0.6597, 0.2084], ["O", "2i", 0.1825, 0.6582, 0.7082], ["O", "2i", 0.1968, 0.0573, 0.6106], ["O", "2i", 0.2145, 0.9339, 0.887], ["O", "2i", 0.2892, 0.4016, 0.3609], ["O", "2i", 0.2937, 0.0005, 0.4125], ["O", "2i", 0.3005, 0.9955, 0.0845], ["O", "2i", 0.3709, 0.4081, 0.8613], ["O", "2i", 0.3815, 0.2466, 0.1982], ["O", "2i", 0.4926, 0.7594, 0.2987]], "relaxed_in": "r²SCAN", "starting_structure": "a guess, made by putting other elements into another crystal's structure, and relaxing or resizing it with learned potentials"}, "ground_state": {"method": "r²SCAN", "program": "dft", "energy_above_hull_meV_per_atom": 0, "magnetic_order": "none"}, "notes_on_the_results": {"notes": ["Every transition is moved up by 1.01 eV, which makes the least direct gap 5.72 eV, as in HSE06. The band gap in HSE06 is 5.70 eV, and without phonons nothing is absorbed between the two.", "The transition across r²SCAN's least direct gap, at a point near k = (0.22, 0.22, −0.35), is weak: its Kane energy 2|p|²/m is 0.51 eV, as a mean over polarisations. The first transition at that point whose mean Kane energy is 1 eV or more lies 1.10 eV higher.", "Some polarisation reaches 1 per μm at 5.72 eV, and at 5.81 eV all of them do, a spread of 0.09 eV. The first polarisation lies at 37° from b and the last at 46° from c, 87° apart.", "Up to 13 eV, the mean ε₂, smoothed by 0.1 eV, has peaks of 4.7 at 7.4 eV and 3.1 at 12.1 eV.", "The onsets share the error of HSE06's gap. In our tests on crystals other than halides to which it gave 4 to 6 eV, HSE06 missed 14 measured band gaps by 0.4 eV on average, nearly always too narrow, and 28 edges of absorption by as much, either way."]}, "run_times": {"this_property": ["HSE06 single point with band energies (38 atoms, 12 k-points, bands at 10 k-points): 54 s on 16 vCPUs (AMD EPYC).", "r²SCAN single point with independent-particle optics (38 atoms, 32 k-points, 292 bands, k·p interpolation between the k-points): 69 s on 16 vCPUs (AMD EPYC).", "r²SCAN single point with independent-particle optics (38 atoms, 32 k-points, 1 k-point for the optics, 80 empty bands): 27 s on 16 vCPUs (AMD EPYC).", "Together these used 40 vCPU-minutes."]}}